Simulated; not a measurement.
{"material": "YPt₃ on AlSb(001)", "family": "metallic compounds on III–V and II–VI semiconductors", "design": {"semiconductor": "AlSb", "face": "(001)", "contact": "YPt3"}, "name": "YPt₃ on AlSb(001)", "semiconductor": "AlSb", "semiconductor_face": "(001)", "contact": "YPt3", "contact_structure": "relaxed from COD 1537937", "contact_space_group": "Pm-3m", "spin": "none, so any magnetic order is left out", "terminating_element": null, "segregated_element": null, "method": "Periodic cells of alternating semiconductor and contact, each with two interfaces and its own orientation of the contact, which takes the strain. The learned potential PET-MAD chose each cell's endings and arrangement. Our DFT code then relaxed all but the semiconductor's middle in r²SCAN (PAW, 480 eV). A barrier joins r²SCAN's Fermi level to the bulk's HSE06 band edges through the electrostatic potential in that middle, with spin–orbit coupling in the valence edge. It and the interface energy are means of the cell's two interfaces. The interface energy is against the bulk semiconductor and the strained contact, whose strain energy is the learned potential's, at the chemical potentials given, which are in the middle of any range that is left free, and against the pure element for any added atoms. That with no reservoir has each cell at the potentials that favour it least, of those that the two crystals allow. A relaxation has settled once its forces are under 0.12 eV/Å and the next step promises under 0.03 eV, or once they are under 0.35 eV/Å and two steps have gained under 0.03 eV.", "check_against_measurements": {"summary": "This method failed its comparison with measurements on such contacts. Against 47 published barriers of cleanly laid contacts on III–V crystals, nearly all pure metals and two on an antimony-covered face, it was 0.30 eV off (root mean square), and 0.19 eV too low on average. The difference between two contacts on one crystal was 0.22 eV off, which is worse than the 0.17 eV of predicting none, though the difference between two semiconductors under one metal did beat that. These compounds, the ordered alloys and interface energies are unchecked. So these values are this method's, and aren't known to be a real contact's.", "properties": {}}, "notes": ["every interface is clean and at 0 K; the search lets the outer 3 to 4 Å of each crystal mix, which for a reactive metal can take up most or all of the contact, as that may be only 11 Å thick", "the search is short and can miss the lowest arrangement, and the barriers have no image lowering or band bending", "the k-mesh is shifted to leave out the zone's centre, so states at a band's very edge aren't sampled; a negative barrier means that the Fermi level lies in the band, and its size is rough", "VASP supplied the band edges' small steps from the k-mesh to the true extrema, and the spin–orbit shift"], "caution": "Some of these results are doubtful; see the notes after them.", "electron_barrier_eV": 0.8, "hole_barrier_eV": 0.77, "hse06_band_gap_eV": 1.57, "interface_energy_J_per_m2": -0.48, "interface_energy_with_no_reservoir_J_per_m2": 0.26, "values_are": "means over the cells", "cells_without_a_result": 0, "barrier_standard_error_eV": 0.15, "barrier_standard_error_is": "from these cells' scatter", "chemical_potentials_against_the_elements_eV": {"Al": -0.27, "Sb": -0.27, "Y": -2.14, "Pt": -0.71}, "cells": [{"contact_face": "(100)", "contact_strains_percent": [6.7, 6.7], "area_angstrom2": 38.2, "formula": "Al18Pt22Sb16Y10", "electron_barrier_eV": 0.57, "hole_barrier_eV": 1.0, "interface_energy_J_per_m2": -0.85, "k_mesh": [4, 4, 1], "largest_force_eV_per_angstrom": 0.081, "relaxation_settled": true, "thickest_mixed_layer_angstrom": 1.0, "contact_atoms": 32, "contact_atoms_over_3.6_angstrom_from_the_semiconductors": 16, "structure_from_the_learned_potential": {"lattice_angstrom": [[4.37, 4.37, 0.0], [-4.37, 4.37, 0.0], [2.201, 2.159, 40.911]], "species": ["Pt", "Pt", "Y", "Y", "Pt", "Pt", "Pt", "Pt", "Al", "Al", "Y", "Y", "Sb", "Sb", "Al", "Al", "Sb", "Sb", "Al", "Al", "Sb", "Sb", "Al", "Al", "Sb", "Sb", "Al", "Al", "Sb", "Sb", "Al", "Al", "Sb", "Sb", "Al", "Al", "Sb", "Sb", "Al", "Al", "Sb", "Sb", "Y", "Y", "Al", "Al", "Pt", "Pt", "Pt", "Pt", "Y", "Y", "Pt", "Pt", "Pt", "Pt", "Pt", "Pt", "Pt", "Pt", "Y", "Y", "Pt", "Pt", "Pt", "Pt"], "cartesian_positions_angstrom": [[2.189, 4.37, -15.877], [-2.181, 4.37, -15.876], [0.004, 2.184, -15.869], [0.004, 6.555, -15.869], [-2.184, 2.187, -13.841], [-2.184, 6.559, -13.841], [-4.381, 4.371, -13.794], [-0.009, 4.371, -13.794], [-2.195, 4.374, -12.788], [2.175, 4.374, -12.784], [-0.008, 6.558, -11.772], [-0.008, 2.187, -11.772], [-2.182, 4.369, -10.09], [2.188, 4.369, -10.09], [-4.368, 4.371, -8.499], [0.003, 4.372, -8.5], [0.001, 2.187, -6.967], [0.001, 6.557, -6.967], [-2.185, 2.185, -5.408], [2.185, 2.185, -5.408], [-2.185, 4.37, -3.863], [2.185, 4.37, -3.863], [0.0, 0.0, -2.318], [0.0, 4.37, -2.318], [0.0, 2.185, -0.772], [0.0, 6.555, -0.772], [2.185, 6.555, 0.772], [2.185, 2.185, 0.772], [-2.185, 4.37, 2.318], [2.185, 4.37, 2.318], [0.0, 0.0, 3.863], [0.0, 4.37, 3.863], [0.0, 2.185, 5.408], [0.0, 6.555, 5.408], [-2.186, 2.181, 6.932], [2.184, 2.181, 6.932], [2.188, 4.366, 8.493], [-2.183, 4.366, 8.492], [0.001, 0.0, 10.021], [0.001, 4.371, 10.021], [0.015, 2.185, 11.612], [0.015, 6.555, 11.612], [-2.175, 4.346, 13.29], [2.196, 4.346, 13.29], [0.005, 2.164, 14.308], [0.005, 6.534, 14.309], [0.015, 8.719, 15.317], [0.015, 4.349, 15.317], [-2.181, 6.534, 15.361], [2.19, 6.534, 15.362], [2.202, 4.347, 17.39], [-2.168, 4.347, 17.39], [0.017, 6.535, 17.397], [0.017, 2.165, 17.397], [0.018, 4.347, 19.29], [0.018, 8.718, 19.29], [-2.166, 6.534, 19.291], [-2.166, 2.164, 19.29], [0.019, 6.53, 21.214], [0.019, 2.16, 21.215], [-2.169, 4.345, 21.217], [2.202, 4.345, 21.217], [0.019, 4.346, 23.142], [0.019, 8.716, 23.143], [-2.163, 6.532, 23.143], [-2.164, 2.162, 23.143]]}, "structure_relaxed_in_r2scan": {"lattice_angstrom": [[4.37, 4.37, 0.0], [-4.37, 4.37, 0.0], [2.205, 2.164, 40.802]], "species": ["Pt", "Pt", "Y", "Y", "Pt", "Pt", "Pt", "Pt", "Al", "Al", "Y", "Y", "Sb", "Sb", "Al", "Al", "Sb", "Sb", "Al", "Al", "Sb", "Sb", "Al", "Al", "Sb", "Sb", "Al", "Al", "Sb", "Sb", "Al", "Al", "Sb", "Sb", "Al", "Al", "Sb", "Sb", "Al", "Al", "Sb", "Sb", "Y", "Y", "Al", "Al", "Pt", "Pt", "Pt", "Pt", "Y", "Y", "Pt", "Pt", "Pt", "Pt", "Pt", "Pt", "Pt", "Pt", "Y", "Y", "Pt", "Pt", "Pt", "Pt"], "cartesian_positions_angstrom": [[2.182, 4.371, -15.867], [-2.189, 4.371, -15.866], [-0.003, 2.186, -15.892], [-0.003, 6.556, -15.892], [-2.188, 2.186, -13.89], [-2.189, 6.557, -13.89], [-4.374, 4.371, -13.794], [-0.003, 4.371, -13.794], [-2.19, 4.371, -12.772], [2.18, 4.371, -12.77], [-0.006, 6.556, -11.802], [-0.006, 2.186, -11.802], [-2.185, 4.37, -10.072], [2.185, 4.37, -10.071], [-4.369, 4.372, -8.489], [-0.0, 4.372, -8.489], [0.0, 2.186, -6.943], [0.0, 6.556, -6.943], [-2.185, 2.185, -5.408], [2.185, 2.185, -5.408], [-2.185, 4.37, -3.863], [2.185, 4.37, -3.863], [0.0, 0.0, -2.318], [0.0, 4.37, -2.318], [0.0, 2.185, -0.772], [0.0, 6.555, -0.772], [2.185, 6.555, 0.772], [2.185, 2.185, 0.772], [-2.185, 4.37, 2.318], [2.185, 4.37, 2.318], [0.0, 0.0, 3.863], [0.0, 4.37, 3.863], [0.0, 2.185, 5.408], [0.0, 6.555, 5.408], [-2.185, 2.183, 6.945], [2.185, 2.183, 6.945], [2.187, 4.368, 8.482], [-2.183, 4.368, 8.482], [0.002, -0.002, 10.028], [0.002, 4.368, 10.028], [0.011, 2.182, 11.612], [0.011, 6.552, 11.613], [-2.171, 4.35, 13.346], [2.199, 4.349, 13.346], [0.013, 2.166, 14.314], [0.013, 6.536, 14.315], [0.014, 8.721, 15.339], [0.014, 4.351, 15.339], [-2.171, 6.536, 15.434], [2.199, 6.536, 15.434], [2.201, 4.35, 17.442], [-2.17, 4.35, 17.442], [0.015, 6.536, 17.416], [0.015, 2.166, 17.416], [0.016, 4.351, 19.284], [0.016, 8.722, 19.284], [-2.17, 6.535, 19.282], [-2.17, 2.165, 19.282], [0.016, 6.535, 21.181], [0.016, 2.165, 21.182], [-2.168, 4.35, 21.18], [2.202, 4.35, 21.18], [0.017, 4.35, 23.077], [0.017, 8.72, 23.077], [-2.169, 6.534, 23.075], [-2.169, 2.164, 23.075]]}}, {"contact_face": "(210)", "contact_strains_percent": [6.7, -4.6], "area_angstrom2": 76.4, "formula": "Al38Pt43Sb32Y16", "electron_barrier_eV": 0.73, "hole_barrier_eV": 0.84, "interface_energy_J_per_m2": -0.35, "rough_electron_barriers_at_the_semiconductors_upper_and_lower_faces_from_the_field_in_its_middle_eV": [0.46, 1.0], "k_mesh": [4, 4, 1], "largest_force_eV_per_angstrom": 0.106, "relaxation_settled": true, "thickest_mixed_layer_angstrom": 1.8, "contact_atoms": 59, "contact_atoms_over_3.6_angstrom_from_the_semiconductors": 34, "structure_from_the_learned_potential": {"lattice_angstrom": [[8.74, 0.0, 0.0], [0.0, 8.74, 0.0], [0.013, 3.242, 39.327]], "species": ["Pt", "Pt", "Pt", "Pt", "Pt", "Pt", "Y", "Y", "Pt", "Pt", "Pt", "Al", "Al", "Y", "Y", "Al", "Al", "Pt", "Pt", "Sb", "Sb", "Sb", "Sb", "Al", "Al", "Al", "Al", "Sb", "Sb", "Sb", "Sb", "Al", "Al", "Al", "Al", "Sb", "Sb", "Sb", "Sb", "Al", "Al", "Al", "Al", "Sb", "Sb", "Sb", "Sb", "Al", "Al", "Al", "Al", "Sb", "Sb", "Sb", "Sb", "Al", "Al", "Al", "Al", "Sb", "Sb", "Sb", "Sb", "Al", "Al", "Al", "Al", "Sb", "Sb", "Sb", "Sb", "Al", "Al", "Al", "Al", "Sb", "Sb", "Sb", "Sb", "Al", "Al", "Al", "Al", "Al", "Al", "Y", "Y", "Pt", "Pt", "Pt", "Pt", "Pt", "Pt", "Pt", "Pt", "Y", "Y", "Pt", "Pt", "Pt", "Pt", "Pt", "Pt", "Y", "Y", "Pt", "Pt", "Pt", "Pt", "Pt", "Pt", "Y", "Y", "Pt", "Pt", "Pt", "Pt", "Pt", "Pt", "Y", "Y", "Pt", "Pt", "Pt", "Pt", "Pt", "Pt", "Y", "Y"], "cartesian_positions_angstrom": [[6.543, 8.565, -15.004], [2.214, 8.576, -14.989], [4.369, 4.265, -14.714], [0.013, 4.278, -14.655], [6.564, 2.649, -14.007], [2.191, 2.629, -13.995], [0.008, 6.991, -13.739], [4.371, 6.886, -13.689], [4.392, 0.931, -13.437], [6.58, 5.123, -12.846], [2.162, 5.112, -12.845], [6.794, 0.623, -12.706], [1.992, 0.611, -12.674], [0.006, 3.094, -12.051], [4.382, 3.252, -11.973], [6.533, 7.113, -11.21], [2.188, 7.099, -11.202], [-0.002, -0.08, -11.187], [4.345, 8.481, -10.962], [6.593, 4.714, -10.064], [2.156, 4.7, -10.063], [6.548, 1.1, -9.861], [2.175, 1.111, -9.844], [8.734, 8.633, -8.626], [4.376, 4.314, -8.508], [0.002, 4.328, -8.46], [4.372, 8.54, -8.536], [4.372, 6.46, -6.92], [4.372, 2.084, -6.984], [0.001, 6.542, -6.962], [-0.001, 2.106, -6.961], [6.555, 2.185, -5.408], [6.555, 6.555, -5.408], [2.185, 2.185, -5.408], [2.185, 6.555, -5.408], [6.555, 4.37, -3.863], [6.555, 0.0, -3.863], [2.185, 4.37, -3.863], [2.185, 0.0, -3.863], [0.0, 0.0, -2.318], [0.0, 4.37, -2.318], [4.37, 0.0, -2.318], [4.37, 4.37, -2.318], [0.0, 2.185, -0.772], [0.0, 6.555, -0.772], [4.37, 2.185, -0.772], [4.37, 6.555, -0.772], [2.185, 6.555, 0.772], [2.185, 2.185, 0.772], [6.555, 6.555, 0.772], [6.555, 2.185, 0.772], [2.185, 0.0, 2.318], [2.185, 4.37, 2.318], [6.555, 0.0, 2.318], [6.555, 4.37, 2.318], [4.37, 4.37, 3.863], [4.37, 0.0, 3.863], [0.0, 4.37, 3.863], [0.0, 0.0, 3.863], [4.37, 6.555, 5.408], [4.37, 2.185, 5.408], [0.0, 6.555, 5.408], [0.0, 2.185, 5.408], [6.554, 2.117, 6.946], [6.555, 6.608, 6.919], [2.184, 2.117, 6.946], [2.184, 6.607, 6.919], [6.559, 4.383, 8.365], [2.188, 4.383, 8.366], [6.556, 8.707, 8.612], [2.186, 8.706, 8.615], [8.742, 4.482, 9.836], [4.373, 4.488, 9.835], [4.372, 8.68, 10.174], [-0.002, 8.679, 10.174], [4.384, 2.388, 11.472], [0.015, 2.382, 11.472], [8.734, 6.359, 11.73], [4.363, 6.361, 11.732], [2.199, 2.205, 13.133], [6.575, 2.205, 13.132], [4.386, 0.078, 13.234], [0.016, 0.061, 13.251], [2.196, 6.654, 13.728], [6.58, 6.654, 13.728], [0.015, 4.399, 14.328], [4.385, 4.394, 14.33], [2.2, 0.198, 14.433], [6.57, 0.198, 14.432], [0.019, 7.209, 15.208], [4.39, 7.203, 15.162], [2.201, 2.953, 15.442], [6.571, 2.953, 15.441], [2.199, 5.565, 16.04], [6.579, 5.565, 16.04], [4.386, 1.189, 16.29], [0.016, 1.2, 16.293], [0.018, 3.885, 17.126], [4.388, 3.87, 17.125], [2.189, 8.223, 17.177], [6.587, 8.222, 17.175], [2.204, 2.112, 18.118], [6.569, 2.111, 18.118], [0.018, 6.502, 18.068], [4.387, 6.52, 17.977], [2.213, 4.788, 18.917], [6.564, 4.787, 18.915], [0.016, 0.394, 19.034], [4.386, 0.384, 19.025], [2.2, 7.421, 19.891], [6.576, 7.423, 19.888], [0.018, 3.044, 19.916], [4.387, 3.025, 19.934], [2.195, 1.297, 20.897], [6.581, 1.296, 20.901], [0.019, 5.703, 20.837], [4.389, 5.735, 20.658], [2.167, 3.978, 21.668], [6.61, 3.978, 21.664], [0.019, 8.337, 21.803], [4.387, 8.316, 21.793], [2.167, 6.615, 22.614], [6.612, 6.612, 22.604], [0.023, 2.217, 22.741], [4.385, 2.173, 22.705], [2.192, 0.444, 23.76], [6.582, 0.433, 23.762], [0.02, 4.859, 23.638], [4.39, 4.928, 23.292]]}, "structure_relaxed_in_r2scan": {"lattice_angstrom": [[8.74, 0.0, 0.0], [0.0, 8.74, 0.0], [0.012, 3.258, 39.337]], "species": ["Pt", "Pt", "Pt", "Pt", "Pt", "Pt", "Y", "Y", "Pt", "Pt", "Pt", "Al", "Al", "Y", "Y", "Al", "Al", "Pt", "Pt", "Sb", "Sb", "Sb", "Sb", "Al", "Al", "Al", "Al", "Sb", "Sb", "Sb", "Sb", "Al", "Al", "Al", "Al", "Sb", "Sb", "Sb", "Sb", "Al", "Al", "Al", "Al", "Sb", "Sb", "Sb", "Sb", "Al", "Al", "Al", "Al", "Sb", "Sb", "Sb", "Sb", "Al", "Al", "Al", "Al", "Sb", "Sb", "Sb", "Sb", "Al", "Al", "Al", "Al", "Sb", "Sb", "Sb", "Sb", "Al", "Al", "Al", "Al", "Sb", "Sb", "Sb", "Sb", "Al", "Al", "Al", "Al", "Al", "Al", "Y", "Y", "Pt", "Pt", "Pt", "Pt", "Pt", "Pt", "Pt", "Pt", "Y", "Y", "Pt", "Pt", "Pt", "Pt", "Pt", "Pt", "Y", "Y", "Pt", "Pt", "Pt", "Pt", "Pt", "Pt", "Y", "Y", "Pt", "Pt", "Pt", "Pt", "Pt", "Pt", "Y", "Y", "Pt", "Pt", "Pt", "Pt", "Pt", "Pt", "Y", "Y"], "cartesian_positions_angstrom": [[6.547, 8.581, -15.017], [2.206, 8.583, -15.01], [4.374, 4.276, -14.712], [0.006, 4.277, -14.67], [6.571, 2.648, -14.036], [2.183, 2.638, -14.031], [0.005, 6.988, -13.778], [4.371, 6.897, -13.752], [4.386, 0.93, -13.356], [6.588, 5.138, -12.87], [2.157, 5.133, -12.87], [6.827, 0.634, -12.74], [1.948, 0.625, -12.723], [0.009, 3.117, -12.11], [4.377, 3.291, -12.031], [6.558, 7.087, -11.236], [2.163, 7.078, -11.228], [0.0, -0.116, -11.191], [4.352, 8.351, -10.909], [6.6, 4.695, -10.076], [2.148, 4.685, -10.072], [6.518, 1.09, -9.943], [2.205, 1.097, -9.93], [8.731, 8.652, -8.654], [4.375, 4.318, -8.527], [0.001, 4.328, -8.461], [4.365, 8.567, -8.51], [4.37, 6.461, -6.915], [4.37, 2.102, -6.966], [-0.0, 6.556, -6.966], [-0.001, 2.095, -6.956], [6.555, 2.185, -5.408], [6.555, 6.555, -5.408], [2.185, 2.185, -5.408], [2.185, 6.555, -5.408], [6.555, 4.37, -3.863], [6.555, 0.0, -3.863], [2.185, 4.37, -3.863], [2.185, 0.0, -3.863], [0.0, 0.0, -2.318], [0.0, 4.37, -2.318], [4.37, 0.0, -2.318], [4.37, 4.37, -2.318], [0.0, 2.185, -0.772], [0.0, 6.555, -0.772], [4.37, 2.185, -0.772], [4.37, 6.555, -0.772], [2.185, 6.555, 0.772], [2.185, 2.185, 0.772], [6.555, 6.555, 0.772], [6.555, 2.185, 0.772], [2.185, 0.0, 2.318], [2.185, 4.37, 2.318], [6.555, 0.0, 2.318], [6.555, 4.37, 2.318], [4.37, 4.37, 3.863], [4.37, 0.0, 3.863], [0.0, 4.37, 3.863], [0.0, 0.0, 3.863], [4.37, 6.555, 5.408], [4.37, 2.185, 5.408], [0.0, 6.555, 5.408], [0.0, 2.185, 5.408], [6.555, 2.127, 6.946], [6.556, 6.586, 6.919], [2.185, 2.127, 6.946], [2.186, 6.586, 6.919], [6.558, 4.373, 8.374], [2.186, 4.373, 8.374], [6.559, 8.703, 8.563], [2.188, 8.703, 8.563], [8.743, 4.492, 9.85], [4.372, 4.501, 9.846], [4.374, 8.655, 10.123], [0.003, 8.652, 10.123], [4.384, 2.334, 11.45], [0.014, 2.326, 11.452], [8.744, 6.404, 11.73], [4.374, 6.407, 11.731], [2.199, 2.202, 13.136], [6.572, 2.203, 13.136], [4.386, 0.068, 13.362], [0.016, 0.047, 13.374], [2.194, 6.672, 13.837], [6.577, 6.672, 13.837], [0.016, 4.425, 14.36], [4.386, 4.426, 14.358], [2.202, 0.24, 14.485], [6.57, 0.24, 14.485], [0.016, 7.224, 15.315], [4.387, 7.224, 15.283], [2.202, 2.951, 15.44], [6.57, 2.951, 15.44], [2.198, 5.555, 16.098], [6.577, 5.555, 16.098], [4.387, 1.2, 16.403], [0.017, 1.206, 16.403], [0.017, 3.9, 17.122], [4.387, 3.894, 17.118], [2.193, 8.189, 17.206], [6.583, 8.189, 17.206], [2.203, 2.101, 18.146], [6.572, 2.101, 18.147], [0.018, 6.506, 18.142], [4.388, 6.523, 18.08], [2.21, 4.782, 18.925], [6.566, 4.782, 18.924], [0.019, 0.397, 19.07], [4.388, 0.398, 19.067], [2.202, 7.433, 19.917], [6.575, 7.433, 19.916], [0.018, 3.048, 19.937], [4.388, 3.037, 19.949], [2.198, 1.304, 20.938], [6.578, 1.305, 20.939], [0.02, 5.708, 20.855], [4.388, 5.72, 20.72], [2.174, 3.988, 21.672], [6.604, 3.989, 21.671], [0.018, 8.343, 21.817], [4.388, 8.319, 21.808], [2.173, 6.619, 22.606], [6.606, 6.619, 22.603], [0.019, 2.228, 22.741], [4.387, 2.18, 22.716], [2.188, 0.45, 23.77], [6.586, 0.448, 23.77], [0.02, 4.876, 23.603], [4.389, 4.928, 23.353]]}}, {"contact_face": "(110)", "contact_strains_percent": [6.7, 0.6], "area_angstrom2": 76.4, "formula": "Al33Pt42Sb28Y15", "electron_barrier_eV": 1.09, "hole_barrier_eV": 0.48, "interface_energy_J_per_m2": -0.23, "k_mesh": [4, 2, 1], "largest_force_eV_per_angstrom": 0.036, "relaxation_settled": true, "thickest_mixed_layer_angstrom": 2.1, "contact_atoms": 57, "contact_atoms_over_3.6_angstrom_from_the_semiconductors": 27, "structure_from_the_learned_potential": {"lattice_angstrom": [[4.37, 4.37, 0.0], [-8.74, 8.74, 0.0], [2.825, 0.855, 36.107]], "species": ["Pt", "Pt", "Pt", "Pt", "Pt", "Pt", "Y", "Y", "Y", "Pt", "Al", "Al", "Al", "Pt", "Pt", "Pt", "Pt", "Pt", "Al", "Sb", "Sb", "Sb", "Al", "Sb", "Al", "Al", "Al", "Al", "Sb", "Sb", "Sb", "Sb", "Al", "Al", "Al", "Al", "Sb", "Sb", "Sb", "Sb", "Al", "Al", "Al", "Al", "Sb", "Sb", "Sb", "Sb", "Al", "Al", "Al", "Al", "Sb", "Sb", "Sb", "Sb", "Al", "Al", "Al", "Al", "Sb", "Sb", "Sb", "Sb", "Al", "Al", "Al", "Al", "Sb", "Sb", "Sb", "Sb", "Al", "Pt", "Pt", "Al", "Al", "Y", "Y", "Al", "Y", "Pt", "Pt", "Pt", "Pt", "Pt", "Pt", "Pt", "Y", "Y", "Pt", "Pt", "Pt", "Y", "Pt", "Pt", "Pt", "Pt", "Pt", "Pt", "Y", "Pt", "Y", "Pt", "Y", "Pt", "Pt", "Pt", "Pt", "Pt", "Pt", "Pt", "Y", "Pt", "Y", "Pt", "Y", "Pt"], "cartesian_positions_angstrom": [[-4.482, 9.075, -14.776], [1.28, 3.282, -14.761], [0.302, 8.095, -14.747], [-2.595, 11.073, -14.696], [3.273, 5.176, -14.658], [-1.683, 6.119, -14.627], [-2.112, 8.674, -13.172], [0.82, 5.598, -13.124], [-5.292, 11.237, -13.083], [-1.695, 3.592, -13.1], [-5.334, 7.671, -13.032], [-3.545, 5.348, -13.038], [0.164, 2.109, -12.967], [-7.575, 8.639, -12.805], [-1.61, 6.082, -11.77], [-4.597, 6.438, -11.079], [0.158, 8.101, -10.972], [-4.334, 9.149, -10.94], [-1.894, 2.664, -10.855], [-2.812, 11.26, -10.686], [-6.94, 9.985, -10.525], [2.227, 4.395, -10.212], [-2.282, 7.854, -10.208], [-2.178, 4.955, -9.447], [-8.654, 8.718, -8.68], [-0.395, 8.706, -8.541], [-4.076, 8.763, -8.494], [0.249, 4.329, -8.382], [0.012, 2.098, -6.957], [0.029, 6.58, -6.922], [-4.432, 6.554, -6.978], [-4.355, 10.955, -6.981], [-2.185, 10.925, -5.408], [2.185, 2.185, -5.408], [-2.185, 2.185, -5.408], [-2.185, 6.555, -5.408], [-6.555, 8.74, -3.863], [2.185, 4.37, -3.863], [-2.185, 4.37, -3.863], [-2.185, 8.74, -3.863], [0.0, 8.74, -2.318], [-4.37, 8.74, -2.318], [0.0, 0.0, -2.318], [0.0, 4.37, -2.318], [-4.37, 6.555, -0.772], [-4.37, 10.925, -0.772], [0.0, 2.185, -0.772], [0.0, 6.555, -0.772], [-2.185, 2.185, 0.772], [-2.185, 6.555, 0.772], [-2.185, 10.925, 0.772], [2.185, 2.185, 0.772], [-2.185, 4.37, 2.318], [-2.185, 8.74, 2.318], [-6.555, 8.74, 2.318], [2.185, 4.37, 2.318], [0.0, 0.0, 3.863], [0.0, 4.37, 3.863], [-4.37, 4.37, 3.863], [-4.37, 8.74, 3.863], [0.0, 2.185, 5.408], [0.0, 6.555, 5.408], [-4.37, 6.555, 5.408], [-4.37, 10.925, 5.408], [-2.162, 10.925, 6.936], [2.152, 2.25, 6.919], [-2.186, 2.344, 6.978], [-2.166, 6.506, 7.016], [-6.769, 8.758, 8.381], [2.118, 4.435, 8.459], [-1.949, 8.744, 8.551], [-2.1, 4.396, 8.696], [-4.4, 9.864, 9.252], [-4.529, 12.313, 9.865], [0.18, 4.304, 10.237], [-2.55, 8.538, 11.245], [2.224, 3.128, 11.248], [-0.948, 1.951, 11.324], [-3.639, 5.103, 11.397], [-0.339, 6.344, 11.39], [-6.472, 8.028, 11.459], [-4.396, 10.194, 11.639], [-1.184, 4.596, 12.862], [-4.711, 12.741, 12.896], [-4.072, 7.583, 12.931], [-1.672, 9.982, 12.997], [-7.126, 10.36, 13.009], [1.209, 7.119, 13.008], [1.404, 4.354, 14.207], [-1.455, 7.292, 14.248], [-0.772, 2.108, 14.284], [-3.617, 5.173, 14.317], [-6.583, 7.979, 14.405], [-4.4, 10.159, 14.458], [-6.951, 10.579, 15.788], [-4.809, 12.716, 15.735], [-1.096, 4.74, 15.705], [1.05, 6.873, 15.77], [-3.979, 7.64, 15.79], [-1.831, 9.791, 15.792], [-0.761, 2.171, 17.166], [1.424, 4.359, 17.132], [-3.64, 5.072, 17.182], [-1.454, 7.275, 17.168], [-6.585, 7.998, 17.201], [-4.389, 10.166, 17.271], [-4.799, 12.693, 18.563], [-6.907, 10.571, 18.603], [1.058, 6.881, 18.635], [-1.073, 4.746, 18.548], [-1.859, 9.791, 18.591], [-4.004, 7.649, 18.606], [1.437, 4.334, 20.037], [-0.733, 2.176, 20.005], [-1.488, 7.255, 20.065], [-3.623, 5.076, 20.025], [-4.378, 10.19, 20.165], [-6.584, 8.009, 20.044]]}, "structure_relaxed_in_r2scan": {"lattice_angstrom": [[4.37, 4.37, 0.0], [-8.74, 8.74, 0.0], [2.797, 0.873, 36.116]], "species": ["Pt", "Pt", "Pt", "Pt", "Pt", "Pt", "Y", "Y", "Y", "Pt", "Al", "Al", "Al", "Pt", "Pt", "Pt", "Pt", "Pt", "Al", "Sb", "Sb", "Sb", "Al", "Sb", "Al", "Al", "Al", "Al", "Sb", "Sb", "Sb", "Sb", "Al", "Al", "Al", "Al", "Sb", "Sb", "Sb", "Sb", "Al", "Al", "Al", "Al", "Sb", "Sb", "Sb", "Sb", "Al", "Al", "Al", "Al", "Sb", "Sb", "Sb", "Sb", "Al", "Al", "Al", "Al", "Sb", "Sb", "Sb", "Sb", "Al", "Al", "Al", "Al", "Sb", "Sb", "Sb", "Sb", "Al", "Pt", "Pt", "Al", "Al", "Y", "Y", "Al", "Y", "Pt", "Pt", "Pt", "Pt", "Pt", "Pt", "Pt", "Y", "Y", "Pt", "Pt", "Pt", "Y", "Pt", "Pt", "Pt", "Pt", "Pt", "Pt", "Y", "Pt", "Y", "Pt", "Y", "Pt", "Pt", "Pt", "Pt", "Pt", "Pt", "Pt", "Y", "Pt", "Y", "Pt", "Y", "Pt"], "cartesian_positions_angstrom": [[-4.452, 9.086, -14.79], [1.328, 3.279, -14.768], [0.325, 8.081, -14.767], [-2.55, 11.078, -14.679], [3.313, 5.202, -14.664], [-1.662, 6.111, -14.645], [-2.082, 8.65, -13.19], [0.826, 5.588, -13.153], [-5.249, 11.254, -13.091], [-1.7, 3.565, -13.074], [-5.272, 7.681, -13.066], [-3.515, 5.312, -13.073], [0.198, 2.125, -12.999], [-7.505, 8.675, -12.792], [-1.596, 6.081, -11.784], [-4.476, 6.458, -11.116], [0.162, 8.092, -10.939], [-4.316, 9.172, -10.956], [-1.894, 2.64, -10.851], [-2.717, 11.184, -10.829], [-6.908, 9.873, -10.434], [2.267, 4.355, -10.221], [-2.281, 7.844, -10.206], [-2.186, 4.939, -9.44], [-8.691, 8.765, -8.606], [-0.397, 8.692, -8.53], [-4.156, 8.731, -8.538], [0.259, 4.358, -8.427], [0.006, 2.144, -6.947], [0.034, 6.572, -6.92], [-4.449, 6.549, -6.982], [-4.356, 10.936, -7.001], [-2.185, 10.925, -5.408], [2.185, 2.185, -5.408], [-2.185, 2.185, -5.408], [-2.185, 6.555, -5.408], [-6.555, 8.74, -3.863], [2.185, 4.37, -3.863], [-2.185, 4.37, -3.863], [-2.185, 8.74, -3.863], [0.0, 8.74, -2.318], [-4.37, 8.74, -2.318], [0.0, 0.0, -2.318], [0.0, 4.37, -2.318], [-4.37, 6.555, -0.772], [-4.37, 10.925, -0.772], [0.0, 2.185, -0.772], [0.0, 6.555, -0.772], [-2.185, 2.185, 0.772], [-2.185, 6.555, 0.772], [-2.185, 10.925, 0.772], [2.185, 2.185, 0.772], [-2.185, 4.37, 2.318], [-2.185, 8.74, 2.318], [-6.555, 8.74, 2.318], [2.185, 4.37, 2.318], [0.0, 0.0, 3.863], [0.0, 4.37, 3.863], [-4.37, 4.37, 3.863], [-4.37, 8.74, 3.863], [0.0, 2.185, 5.408], [0.0, 6.555, 5.408], [-4.37, 6.555, 5.408], [-4.37, 10.925, 5.408], [-2.154, 10.904, 6.952], [2.16, 2.182, 6.9], [-2.193, 2.317, 6.964], [-2.172, 6.516, 7.007], [-6.732, 8.733, 8.401], [2.156, 4.388, 8.386], [-1.956, 8.72, 8.577], [-2.189, 4.387, 8.646], [-4.411, 9.917, 9.28], [-4.548, 12.365, 9.877], [0.139, 4.239, 10.019], [-2.678, 8.654, 11.238], [2.199, 3.236, 11.249], [-0.85, 1.986, 11.378], [-3.615, 5.088, 11.414], [-0.018, 6.054, 11.488], [-6.502, 8.037, 11.485], [-4.491, 10.25, 11.668], [-1.196, 4.611, 12.951], [-4.709, 12.771, 12.908], [-4.074, 7.582, 12.919], [-1.67, 9.977, 12.971], [-7.075, 10.401, 12.991], [1.257, 7.134, 13.062], [1.435, 4.36, 14.308], [-1.455, 7.311, 14.288], [-0.72, 2.131, 14.309], [-3.637, 5.189, 14.328], [-6.564, 7.99, 14.397], [-4.371, 10.173, 14.477], [-6.934, 10.589, 15.789], [-4.773, 12.736, 15.74], [-1.092, 4.761, 15.727], [1.055, 6.885, 15.787], [-3.976, 7.659, 15.797], [-1.818, 9.799, 15.789], [-0.743, 2.187, 17.174], [1.448, 4.378, 17.161], [-3.636, 5.091, 17.191], [-1.452, 7.286, 17.18], [-6.582, 8.007, 17.204], [-4.396, 10.173, 17.261], [-4.79, 12.706, 18.583], [-6.905, 10.578, 18.624], [1.071, 6.909, 18.658], [-1.062, 4.758, 18.575], [-1.862, 9.805, 18.602], [-4.019, 7.655, 18.644], [1.448, 4.358, 20.03], [-0.713, 2.187, 20.004], [-1.478, 7.274, 20.037], [-3.623, 5.098, 20.031], [-4.38, 10.207, 20.11], [-6.576, 8.032, 20.045]]}}], "notes_on_the_results": {"notes": ["in 2 of its 3 cells the two crystals have mixed, so the interface isn't abrupt: the barrier there is that of the mixed layer found, and not of the contact's own crystal and face, and the interface energy includes the heat of that reaction, as far as this thin cell and short search let it go", "the search could add or remove atoms at the chemical potentials given, as if from a reservoir, and the interface energy includes what that gained; had the two crystals been their only source, with pure elements left over, the same cells would give 0.26 J/m², or less if those elements reacted in turn"]}, "run_times": ["structure search with the learned potential PET-MAD, 4 runs (66 to 144 atoms): 374 to 898 s each on 16 vCPUs (AMD EPYC, Intel Xeon).", "r²SCAN relaxation in our DFT code, 3 runs (66 to 129 atoms): 38 to 269 s each on 16 vCPUs (AMD EPYC, Intel Xeon).", "r²SCAN single point in our DFT code (66 atoms): 109 s on 16 vCPUs (AMD EPYC).", "r²SCAN single point in our DFT code, 2 runs (118 to 129 atoms): 114 to 214 s each on 16 vCPUs (AMD EPYC, Intel Xeon)."]}